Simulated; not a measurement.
{"formula": "Sr2NiAgSn4", "space_group": "Amm2", "property": "relaxed structure and formation energy", "method": {"name": "r²SCAN", "program": "dft", "known_error": "On alloys and other crystals with few anions or none in our tests, it missed measured formation enthalpies by 0.05 eV per atom and volumes by 1.5% on average. Its competing phases and elements may have used any of our builds. Put on one zero, their energies agreed within 0.13 meV per atom in nine of ten, but about one magnetic run in fifty ended in another state."}, "notes": ["A learned potential took the relaxation's first steps, and DFT finished it. No distortion of lower symmetry was looked for, except any that an order of spins or orbitals brings, so the crystal may be unstable against one.", "The values with spin–orbit coupling rest on a further run, with no atom moved. All the others leave it out.", "The hull is built from a list of measured and predicted phases of these elements, in the same method. Most of those were relaxed by a learned potential and then loosely by DFT, which in a few left the potential's cell as it was.", "In our tests the cohesive energies of 22 transition metals missed by 0.4 eV per atom on average, and a compound carries its elements' errors in proportion.", "The states at the Fermi level are averaged over about 0.1 eV.", "A label such as Sr1 counts that element's sites, in the structure's order.", "Our list of phases has no other structure of this formula, so none was compared.", "r²SCAN puts grey tin, the reference for Sn, about 0.1 eV per atom too far below white tin, the metal (against the real difference in Mehl et al., arXiv:2010.07168). So a metal's formation energy can be about 0.1 eV too high for each Sn atom, as our fit to measured intermetallics also finds, with a wide scatter. That changes its energy above the hull only where elemental Sn is a competing phase."], "structure": {"cell": {"a": 4.556, "b": 4.637, "c": 19.748}, "sites": [["Sr", "2a", 0, 0, 0], ["Sr", "2b", 0.5, 0, 0.2174], ["Ni", "2a", 0, 0, 0.7889], ["Ag", "2b", 0.5, 0, 0.4389], ["Sn", "2a", 0, 0, 0.3525], ["Sn", "2a", 0, 0, 0.6609], ["Sn", "2b", 0.5, 0, 0.5754], ["Sn", "2b", 0.5, 0, 0.8518]], "relaxed_in": "r²SCAN", "before_relaxation": {"source": "a calculated one from the Open Quantum Materials Database", "space_group": "Amm2", "cell": {"a": 4.608, "b": 4.66, "c": 19.78}, "sites": [["Sr", "2a", 0, 0, 0], ["Sr", "2b", 0.5, 0, 0.218], ["Ni", "2a", 0, 0, 0.789], ["Ag", "2b", 0.5, 0, 0.4385], ["Sn", "2a", 0, 0, 0.3521], ["Sn", "2a", 0, 0, 0.6609], ["Sn", "2b", 0.5, 0, 0.5752], ["Sn", "2b", 0.5, 0, 0.8513]]}}, "values": {"formation_energy_eV_per_atom": -0.487, "energy_above_hull_meV_per_atom": 11, "cohesive_energy_eV_per_atom": 3.51, "band_gap_eV": 0.0, "states_at_fermi_level_per_eV_per_atom": 0.4, "unenhanced_sommerfeld_coefficient_mJ_per_K2_per_mol_of_atoms": 0.94, "density_g_per_cm3": 6.5, "volume_Å3_per_atom": 26.08, "magnetic_order": "none", "formation_energy_with_spin_orbit_eV_per_atom": -0.487, "band_gap_with_spin_orbit_eV": 0.0, "states_at_fermi_level_with_spin_orbit_per_eV_per_atom": 0.4, "dimensions_of_bonding": 3, "is_polar": true, "nearest_neighbours_Å": {"Ni–Sn": 2.53, "Ag–Sn": 2.69, "Sr–Sn": 3.44, "Sr–Ag": 3.47}, "neighbours": {"Sr1": "4 Ag at 3.47 Å and 10 Sn at 3.57 to 3.93 Å", "Sr2": "10 Sn at 3.44 to 3.64 Å and 4 Ni at 3.54 Å", "Ni": "5 Sn (1 at 2.53, 2 at 2.59 and 2 at 2.64 Å) and 4 Sr at 3.54 Å", "Ag": "5 Sn (1 at 2.69, 2 at 2.85 and 2 at 2.89 Å) and 4 Sr at 3.47 Å", "Sn1 and Sn4": "2 Ni at 2.59 to 2.64 Å, 2 Ag at 2.85 to 2.89 Å, 4 Sn at 3.25 Å and 4 Sr at 3.51 to 3.72 Å [distorted cuboctahedron]", "Sn2": "1 Ni at 2.53 Å, 2 Sn at 2.84 Å and 6 Sr (4 at 3.44 and 2 at 3.93 Å)", "Sn3": "1 Ag at 2.69 Å, 2 Sn at 2.84 Å and 6 Sr (4 at 3.57 and 2 at 3.64 Å)"}, "lowest_mixture_of_other_formulas": [{"formula": "SrSn2", "space_group": "P6_3mc", "share_of_atoms": 0.406, "formation_energy_eV_per_atom": -0.604, "structure_is_by_analogy": true}, {"formula": "SrAgSn", "space_group": "Imm2", "share_of_atoms": 0.312, "formation_energy_eV_per_atom": -0.578, "structure_is_by_analogy": true}, {"formula": "Ni6Sn5", "space_group": "C2/c", "share_of_atoms": 0.229, "formation_energy_eV_per_atom": -0.226, "structure_is_from": "our own calculations"}, {"formula": "SrAg2Sn2", "space_group": "I4/mmm", "share_of_atoms": 0.052, "formation_energy_eV_per_atom": -0.381, "structure_is_from": "the Materials Project"}], "energy_above_that_mixture_meV_per_atom": 11}, "notes_on_the_results": {"notes": ["The formation energy is relative to fcc Sr (ferromagnetic in r²SCAN, unlike the real metal; the moments lower that metal by about 8 meV per Sr atom), ferromagnetic fcc Ni, fcc Ag and grey Sn.", "No lower state came from starting with parallel or opposed spins."]}, "run_times": {"relaxation_and_ground_state": ["The learned potential PET-OMat, first guess at the structure, which DFT may not use (8 atoms): 10 s on 4 vCPUs (AMD EPYC).", "r²SCAN single point, 7 runs (8 atoms): from 13 s (160 k-points, light settings) to 34 s (432 k-points) on 4 vCPUs (AMD EPYC), summing to 2.5 min.", "r²SCAN single point, 4 runs (16 atoms, spin-polarised, light settings): from 23 s to 28 s (both of those: 80 k-points) on 16 vCPUs (AMD EPYC), summing to 1.7 min.", "r²SCAN relaxation, 2 runs (8 atoms, 5 steps): 13 s (216 k-points) and 23 s (432 k-points) on 16 vCPUs (AMD EPYC).", "r²SCAN single point with band energies (8 atoms, 200 k-points, bands at 194 k-points): 22 s on 16 vCPUs (AMD EPYC).", "r²SCAN single point with density of states (8 atoms, 100 k-points, 800-point k-mesh for the density of states): 12 s on 16 vCPUs (AMD EPYC).", "r²SCAN+SOC single point with density of states (8 atoms, 100 k-points, 800-point k-mesh for the density of states): 42 s on 16 vCPUs (AMD EPYC).", "Together these used 67 vCPU-minutes."]}}